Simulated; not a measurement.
{"formula": "Na2S2O6·2H2O", "space_group": "Pnma", "property": "surface energy and band edges", "of": {"face": "(0 1 1)", "termination": "H, with O at 0.31 Å beneath it as cut"}, "method": {"name": "r²SCAN on a slab, with HSE06 for the band edges that are marked so", "program": "dft", "known_error": "In our tests on ten faces, ionisation energies were on average 0.4 eV off in HSE06 and 0.8 in r²SCAN, and up to 1.1 and 1.7 too low (MgO), and seven faces' affinities 0.3 and 0.4 eV off on average, and up to 0.9 and 1.2; the surface energy is untested."}, "notes": ["The band edges are the crystal's own, and leave out the face's states in the gap.", "The cut breaks 4.1 Na–O (2.56 Å) bonds per nm², besides 8.3 H···O (1.81 to 1.97 Å) hydrogen bonds, for the two new faces together.", "The slab is bare and stoichiometric. A learned potential (PET-OMat) chose its cut and starting positions, from which r²SCAN relaxed it, with its middle held. A reconstruction may have been missed.", "The remaining notes are on the crystal's structure and ground state.", "The gap in r²SCAN is typically 20 to 30% too narrow, by our tests."], "caution": "Some of these results are doubtful; see the notes after them.", "structure": {"cell": {"a": 6.433, "b": 10.688, "c": 10.516}, "sites": [["Na", "8d", 0.0664, 0.0608, 0.1528], ["H", "8d", 0.184, 0.5671, 0.3914], ["H", "8d", 0.2139, 0.1232, 0.7713], ["S", "4c", 0.2499, 0.25, 0.5437], ["S", "4c", 0.4935, 0.25, 0.0907], ["O", "4c", 0.0867, 0.25, 0.2825], ["O", "4c", 0.1421, 0.25, 0.6666], ["O", "8d", 0.1188, 0.635, 0.561], ["O", "8d", 0.1343, 0.6353, 0.0194], ["O", "8d", 0.2516, 0.0443, 0.8113]], "relaxed_in": "r²SCAN", "starting_structure": "a calculated one from the Materials Project", "slab": {"atoms": 192, "thickness_A": 22.5, "surface_cell": {"a": 6.43, "b": 14.99, "gamma": 90.0}}}, "values": {"surface_energy_J_per_m2": 0.2, "ionisation_energy_eV": 7.36, "electron_affinity_eV": 1.08, "ionisation_energy_hse06_eV": 8.06, "electron_affinity_hse06_eV": 0.72, "gap_at_face_eV": 6.06, "filled_surface_states_above_valence_top_eV": 0.22, "tensile_surface_stress_averaged_over_directions_N_per_m": 0.3, "outer_atoms_move_out_from_slab_middle_A": {"H": -0.08}}, "ground_state": {"method": "r²SCAN", "program": "dft", "energy_above_hull_meV_per_atom": 29, "magnetic_order": "none"}, "notes_on_the_results": {"notes": ["The gap is wider than any in our tests, so the band edges may be off by more than in those.", "Another cut of this face gives 0.3 J/m².", "The remaining notes are on the crystal's structure and ground state.", "Learned potentials relaxed some other structures of this formula and put them higher, and DFT didn't calculate them, so one may still be lower."]}, "run_times": {"this_property": ["The learned potential PET-OMat, first guess at the structure, which DFT may not use (64 atoms): 61 s on 4 vCPUs (AMD EPYC).", "The learned potential PET-OMat, screening and relaxations of candidate slabs, 4 runs: from 6.2 min (at most 128 atoms, 1 face) to 26 min (at most 200 atoms, 6 faces) on 16 vCPUs, summing to 51 min.", "r²SCAN relaxation in a fixed cell, 8 runs (6 k-points, cell with vacuum): from 23 s (64 atoms, 7 steps) to 1.9 min (128 atoms, 8 steps) on 16 vCPUs, summing to 7.3 min.", "r²SCAN single point, 14 runs: from 9 s (64 atoms, 24 k-points) to 1.8 min (128 atoms, 8 k-points, cell with vacuum) on 16 vCPUs, summing to 7.1 min.", "r²SCAN single point (64 atoms, 4 k-points, cell with vacuum): 77 s on 4 vCPUs (Intel Xeon).", "r²SCAN single point with band energies, 4 runs (8 k-points, bands at 14 k-points, cell with vacuum): from 62 s (128 atoms) to 4.5 min (192 atoms) on 16 vCPUs, summing to 9.3 min.", "r²SCAN single point with band energies, 2 runs (64 atoms, 12 k-points, bands at 1 k-point): 47 to 59 s each on 4 vCPUs (Intel Xeon).", "HSE06 single point with band energies (64 atoms, 12 k-points, bands at 1 k-point): 43 s on 32 vCPUs (Intel Xeon).", "HSE06 single point, 4 runs (cell with vacuum): from 61 s to 2.3 min (both of those: 128 atoms, 2 k-points) on 16 vCPUs, summing to 7.2 min.", "Together these used 22 vCPU-hours.", "These runs were for 4 cuts of its faces together."]}}